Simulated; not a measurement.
{"formula": "CaWO4", "space_group": "Cmc2_1", "property": "Raman spectrum", "method": {"name": "harmonic modes at Γ, from force constants, Born charges and Raman tensors by perturbation theory in r²SCAN, with Placzek's formula for a powder's areas at 532 nm and 300 K, off resonance", "program": "The DFT code, with our own scripts for the modes, their symmetries and their areas", "known_error": "In our tests on 40 insulators, half of 110 measured Raman lines were met within 1.4%, and nine in ten within 7%; none of those crystals had an imaginary mode at Γ."}, "notes": ["Strongest means of largest area. Widths aren't calculated, and a narrow line may stand taller.", "A mode whose frequency is imaginary or zero has no Raman strength.", "Only a few kinds of bond are examined in naming a mode's motion, so it may also stretch others.", "A negative frequency is an imaginary one.", "Stability away from Γ wasn't calculated.", "The values leave out spin–orbit coupling.", "The remaining notes are on the crystal's structure and ground state.", "The gap in r²SCAN is typically 20 to 30% too narrow, by our tests."], "caution": "Some of these results are doubtful; see the notes after them.", "structure": {"cell": {"a": 3.822, "b": 14.762, "c": 5.465}, "sites": [["Ca", "4a", 0, 0.1806, 0], ["W", "4a", 0, 0.4105, 0.0505], ["O", "4a", 0, 0.0865, 0.5879], ["O", "4a", 0, 0.3059, 0.2566], ["O", "4a", 0, 0.3418, 0.7792], ["O", "4a", 0, 0.4785, 0.389]], "relaxed_in": "r²SCAN", "starting_structure": "a calculated one from the Alexandria database"}, "values": {"lines_allowed_by_symmetry": 33, "strongest_line_cm-1": null, "strongest_line_percent_of_area": null, "strongest_line_efficiency_1e-9_per_cm_per_sr": null, "total_efficiency_1e-9_per_cm_per_sr": null, "lines": [{"frequency_cm-1": -151, "symmetry": "B1", "area_percent_of_strongest": null, "kinetic_energy_and_motion": "O 61%, W 32%"}, {"frequency_cm-1": -83, "symmetry": "A2", "area_percent_of_strongest": null, "kinetic_energy_and_motion": "W 98%"}, {"frequency_cm-1": 70, "symmetry": "B2", "area_percent_of_strongest": null, "kinetic_energy_and_motion": "W 36%, Ca 35%, O 29%"}, {"frequency_cm-1": 120, "symmetry": "A1", "area_percent_of_strongest": null, "kinetic_energy_and_motion": "O 47%, Ca 46%"}, {"frequency_cm-1": 133, "symmetry": "A1", "area_percent_of_strongest": null, "kinetic_energy_and_motion": "Ca 53%, W 39%"}, {"frequency_cm-1": 153, "symmetry": "A2", "area_percent_of_strongest": null, "kinetic_energy_and_motion": "Ca 71%, O 29%"}, {"frequency_cm-1": 154, "symmetry": "B2", "area_percent_of_strongest": null, "kinetic_energy_and_motion": "Ca 44%, W 37%, O 19%"}, {"frequency_cm-1": 162, "symmetry": "A1", "area_percent_of_strongest": null, "kinetic_energy_and_motion": "Ca 43%, O 30%, W 28%"}, {"frequency_cm-1": 179, "symmetry": "B1", "area_percent_of_strongest": null, "kinetic_energy_and_motion": "Ca 67%, O 29%"}, {"frequency_cm-1": 211, "symmetry": "B2", "area_percent_of_strongest": null, "kinetic_energy_and_motion": "Ca 87%"}, {"frequency_cm-1": 227, "symmetry": "A2", "area_percent_of_strongest": null, "kinetic_energy_and_motion": "O 83%, Ca 16%"}, {"frequency_cm-1": 245, "symmetry": "A1", "area_percent_of_strongest": null, "kinetic_energy_and_motion": "O 61%, Ca 22%, W 17%"}, {"frequency_cm-1": 261, "symmetry": "B2", "area_percent_of_strongest": null, "kinetic_energy_and_motion": "O 88%"}, {"frequency_cm-1": 283, "symmetry": "A1", "area_percent_of_strongest": null, "kinetic_energy_and_motion": "O 83%"}, {"frequency_cm-1": 294, "symmetry": "A1", "area_percent_of_strongest": null, "kinetic_energy_and_motion": "O 87%"}, {"frequency_cm-1": 296, "symmetry": "B2", "area_percent_of_strongest": null, "kinetic_energy_and_motion": "O 86%"}, {"frequency_cm-1": 297, "symmetry": "A2", "area_percent_of_strongest": null, "kinetic_energy_and_motion": "O 91%"}, {"frequency_cm-1": 304, "symmetry": "B1", "area_percent_of_strongest": null, "kinetic_energy_and_motion": "O 95%"}, {"frequency_cm-1": 351, "symmetry": "A2", "area_percent_of_strongest": null, "kinetic_energy_and_motion": "O 95%"}, {"frequency_cm-1": 365, "symmetry": "B2", "area_percent_of_strongest": null, "kinetic_energy_and_motion": "O 80%, W 17%"}, {"frequency_cm-1": 369, "symmetry": "A1", "area_percent_of_strongest": null, "kinetic_energy_and_motion": "O 79%, W 16%"}, {"frequency_cm-1": 379, "symmetry": "B1", "area_percent_of_strongest": null, "kinetic_energy_and_motion": "O 93%"}, {"frequency_cm-1": 389, "symmetry": "B2", "area_percent_of_strongest": null, "kinetic_energy_and_motion": "O 79%, W 15%"}, {"frequency_cm-1": 445, "symmetry": "A1", "area_percent_of_strongest": null, "kinetic_energy_and_motion": "O 95%"}, {"frequency_cm-1": 453, "symmetry": "B2", "area_percent_of_strongest": null, "kinetic_energy_and_motion": "O 98%"}, {"frequency_cm-1": 601, "symmetry": "A1", "area_percent_of_strongest": null, "kinetic_energy_and_motion": "O 95%; stretches W–O"}, {"frequency_cm-1": 604, "symmetry": "A2", "area_percent_of_strongest": null, "kinetic_energy_and_motion": "O 100%; stretches W–O"}, {"frequency_cm-1": 612, "symmetry": "B2", "area_percent_of_strongest": null, "kinetic_energy_and_motion": "O 93%; stretches W–O"}, {"frequency_cm-1": 621, "symmetry": "B1", "area_percent_of_strongest": null, "kinetic_energy_and_motion": "O 100%; stretches W–O"}, {"frequency_cm-1": 699, "symmetry": "A1", "area_percent_of_strongest": null, "kinetic_energy_and_motion": "O 98%; stretches W–O"}, {"frequency_cm-1": 760, "symmetry": "B2", "area_percent_of_strongest": null, "kinetic_energy_and_motion": "O 95%; stretches W–O"}, {"frequency_cm-1": 854, "symmetry": "A1", "area_percent_of_strongest": null, "kinetic_energy_and_motion": "O 95%; stretches W–O"}, {"frequency_cm-1": 899, "symmetry": "B2", "area_percent_of_strongest": null, "kinetic_energy_and_motion": "O 99%; stretches W–O"}], "optical_modes_by_where_symmetry_allows_them": {"Raman": "6A2", "Raman and infrared": "11A1 + 5B1 + 11B2"}, "mean_electronic_permittivity": 4.72}, "measured": ["Measured on CaWO4 (scheelite, I41/a): electronic permittivity 3.65 (in the basal plane).", "Measured on CaWO4 (I41/a): electronic permittivity 3.5 (single crystal, along c).", "Measured on CaWO4 (I41/a): electronic permittivity 3.4 (in the basal plane)."], "ground_state": {"method": "r²SCAN", "program": "dft", "energy_above_hull_meV_per_atom": 102, "magnetic_order": "none"}, "notes_on_the_results": {"notes": ["By the unsettled areas, the line of largest area above 50 cm⁻¹, at 699 cm⁻¹ and of symmetry A1, has an efficiency of 394 × 10⁻⁹ per cm and steradian, and 15% of the area of all the transverse lines above 50 cm⁻¹. Together, they have 2670 × 10⁻⁹ per cm and steradian.", "The line at 245 cm⁻¹ is 91% as strong as the strongest, so a small error could make them change places.", "No strongest line or area counts as a value, since the structure is unstable as calculated.", "In the vibration at 699 cm⁻¹, with the largest move of an atom taken as 0.1 Å, the first-order changes of length include −0.08 to +0.10 Å for W–O (1.80 to 2.11 Å long, and changing most at 1.86) and −0.02 to +0.01 Å for Ca–O (2.32 to 2.67 Å long, and changing most at 2.34).", "For the three strongest lines by the unsettled areas, the sites with at least 15% of the kinetic energy are: O4 (79%) in the A1 line at 699 cm⁻¹; O4 (52%), Ca (22%) and W (17%) in the A1 line at 245 cm⁻¹; O3 (77%) and O2 (17%) in the A1 line at 854 cm⁻¹. An element's sites are numbered in the structure's order.", "With a least direct gap of only 3.03 eV in r²SCAN, the Raman strengths are rough, and in our test a gap of 1.2 eV gave ZnO the wrong strongest line. They grow fast as a gap narrows, so any error in the gap shows in them, and a laser of 2.33 eV that is near the real gap, or above it, gives other strengths, by resonance.", "An imaginary frequency means that in r²SCAN the crystal would distort along that vibration. Moving the atoms along the vibration at 151i cm⁻¹ would lower the space group to Cc.", "Polar modes are given at their transverse frequencies, with only the Raman area that is scattered within about 15 cm⁻¹ of those. Their longitudinal and oblique waves scatter at other frequencies, up to 906 cm⁻¹, and are left out of the lines, the total and the shares.", "The remaining notes are on the crystal's structure and ground state.", "The crystal lies 102 meV per atom above another structure of this formula, a measured one (COD 9009627) in space group I4_1/a."]}, "run_times": {"this_property": ["r²SCAN DFPT Γ-point phonons, permittivity and Born charges with their ground state (12 atoms, 60 k-points, 200-point k-mesh for the density and further k-points of its own for the field's response): 63 s on 16 vCPUs (Intel Xeon).", "r²SCAN DFPT Raman tensors and χ⁽²⁾ with their ground state (12 atoms, 48 k-points, 486-point k-mesh for the density and further k-points of its own for the field's response): 2.8 min on 16 vCPUs (Intel Xeon).", "Together these used 61 vCPU-minutes."]}}